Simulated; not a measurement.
{"formula": "La2IrCl", "space_group": "R-3m", "property": "Bader charges", "method": {"name": "r²SCAN+rVV10, with Bader's analysis of the density", "program": "our DFT code", "known_error": "In our tests on over 100 crystals, our DFT code's and VASP's mean charges of an element differed by 0.01 e in the median, and by about 0.3 e at most, in perchlorates, where our DFT code's match a calculation with all the electrons."}, "notes": ["A Bader charge is not an oxidation state: in a salt it's usually smaller, and in an alloy it also counts how the atoms share the space.", "Our own script averages the atoms' charges, and gives any maximum of the density on a bond between two like atoms of a non-metal or metalloid to those atoms.", "Electrons between the atoms, as in an electride, count as an atom's unless the density has a maximum there.", "The values leave out spin–orbit coupling."], "values": {"mean_charges_e": {"La": 1.46, "Ir": -2.03, "Cl": -0.88}, "mean_basin_volumes_Å3": {"La": 23.9, "Ir": 32.9, "Cl": 31.0}}, "structure": {"cell": {"a": 4.145, "c": 22.517}, "sites": [["La", "6c", 0, 0, 0.2643], ["Ir", "3a", 0, 0, 0], ["Cl", "3b", 0, 0, 0.5]], "relaxed_in": "r²SCAN+rVV10", "starting_structure": "a calculated one from the Alexandria database"}, "ground_state": {"method": "r²SCAN+rVV10", "program": "our DFT code", "energy_above_hull_meV_per_atom": 0, "magnetic_order": "none"}, "run_times": {"this_property": ["Our DFT code, r²SCAN+rVV10 single point with Bader charges (4 atoms, 2,048 k-points): 33 s on 4 vCPUs (Intel Xeon)."]}}